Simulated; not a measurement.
{"formula": "Be2SeS", "space_group": "P-4m2", "property": "Seebeck coefficient against doping and temperature", "of": {"carriers": "holes"}, "method": {"name": "Boltzmann equation at a constant relaxation time, on r²SCAN's bands with spin–orbit coupling", "program": "The DFT code and BoltzTraP2 26.3.1", "known_error": "In our only tests with gaps over 1 eV in r²SCAN, on three oxides and TiCoSb, whose gaps reach 2.2 eV, it fell short of all 14 measured coefficients, typically by a third."}, "notes": ["BoltzTraP2 interpolated the bands from 212 k-points that symmetry leaves distinct, and misses further points near the edges by about 1 meV.", "Each mass is that of one parabolic band with as many holes and the same conductivity or Seebeck coefficient.", "The values without an axis are for grains of all orientations side by side.", "While one sign of carrier conducts, the coefficient depends on how the relaxation time changes with energy, and not on its length. The second set of values has scattering in proportion to the density of states, which in doped crystals missed measurements by more, nearly always falling short, and sometimes had the wrong sign.", "Doping only moves the Fermi level in the static crystal's bands, which is crude at 10²¹ per cm³. Phonon drag and polarons are left out, and whether the crystal can be so doped or so heated isn't calculated.", "The remaining notes are on the crystal's structure and ground state.", "The gap in r²SCAN is typically 20 to 30% too narrow, by our tests."], "caution": "The crystal's structure or ground state is in some doubt; see the notes after the results.", "values": {"net_doping_per_cm3": [1e+18, 1e+19, 1e+20, 1e+21], "seebeck_coefficient_microvolt_per_K": {"300 K": [461, 276, 140, 51], "600 K": [608, 412, 233, 99], "900 K": [686, 489, 298, 141]}, "seebeck_coefficient_with_scattering_by_density_of_states_microvolt_per_K": {"300 K": [349, 167, 64, 23], "600 K": [488, 295, 135, 48], "900 K": [572, 376, 196, 74]}, "seebeck_coefficient_by_axis_microvolt_per_K": {"a": {"300 K": [458, 274, 140, 51], "600 K": [608, 412, 233, 99], "900 K": [687, 489, 299, 142]}, "c": {"300 K": [467, 281, 139, 50], "600 K": [609, 413, 232, 98], "900 K": [685, 488, 297, 139]}}, "conductivity_over_relaxation_time_1e18_per_ohm_m_s": {"300 K": [0.043, 0.42, 3.9, 36], "600 K": [0.039, 0.39, 3.8, 35], "900 K": [0.037, 0.37, 3.7, 35]}, "conductivity_over_relaxation_time_by_axis_1e18_per_ohm_m_s": {"a": {"300 K": [0.046, 0.45, 4.1, 37], "600 K": [0.041, 0.41, 4.0, 37], "900 K": [0.039, 0.39, 3.9, 37]}, "c": {"300 K": [0.038, 0.37, 3.5, 32], "600 K": [0.035, 0.35, 3.4, 31], "900 K": [0.033, 0.33, 3.3, 31]}}, "fermi_level_below_the_valence_band_top_eV": {"300 K": [-0.06, 0.0, 0.09, 0.29], "600 K": [-0.2, -0.08, 0.05, 0.27], "900 K": [-0.38, -0.2, -0.01, 0.25]}, "conductivity_mass_in_electron_masses": {"300 K": [0.65, 0.67, 0.73, 0.79], "600 K": [0.72, 0.73, 0.75, 0.8], "900 K": [0.76, 0.76, 0.77, 0.81]}, "seebeck_mass_in_electron_masses": {"300 K": [0.78, 0.84, 1.2, 1.7], "600 K": [1.2, 1.2, 1.4, 1.8], "900 K": [1.5, 1.5, 1.6, 1.9]}, "highest_power_factor_over_relaxation_time_1e10_W_per_m_K2_s": {"300 K": 9.2, "600 K": 34, "900 K": 69}, "doping_at_that_power_factor_per_cm3": {"300 K": 5e+20, "600 K": 1e+21, "900 K": 1e+21}, "seebeck_coefficient_at_that_power_factor_microvolt_per_K": {"300 K": 68, "600 K": 99, "900 K": 141}, "with_a_coefficient_of_at_least_100_microvolt_per_K": {"highest_power_factor_over_relaxation_time_1e10_W_per_m_K2_s": {"300 K": 8.9, "600 K": 34}, "doping_at_that_power_factor_per_cm3": {"300 K": 2e+20, "600 K": 1e+21}, "seebeck_coefficient_at_that_power_factor_microvolt_per_K": {"300 K": 100, "600 K": 100}}, "gap_of_these_bands_eV": 2.87}, "structure": {"cell": {"a": 3.547, "c": 5.013}, "sites": [["Be", "2g", 0, 0.5, 0.2634], ["Se", "1a", 0, 0, 0], ["S", "1c", 0.5, 0.5, 0.5]], "relaxed_in": "r²SCAN", "starting_structure": "a calculated one, made by putting other elements into a structure from the Materials Project or the Crystallography Open Database and relaxing it with the learned potential PET-OMat"}, "ground_state": {"method": "r²SCAN", "program": "dft", "energy_above_hull_meV_per_atom": 16, "magnetic_order": "none"}, "notes_on_the_results": {"notes": ["The bands have a gap of 2.87 eV, against a gap of 2.98 eV without spin–orbit coupling.", "Within 0.3 eV of their top, the valence bands have maxima at Γ (one valley) and at Γ (one valley, 0.08 eV lower).", "The highest power factor is sought among the dopings of 10¹⁷ to 10²¹ per cm³ that give the coefficient the carriers' own sign, and leave the Fermi level within 0.5 eV of the gap. At 600 and 900 K it is still rising at one of those limits. At 300 and 600 K its coefficient is under 100 μV/K in size, so the carriers' own conduction of heat would leave a poor thermoelectric.", "The remaining notes are on the crystal's structure and ground state.", "Another structure of this formula, one from Alexandria in space group I-42d, lies 6 meV per atom below the crystal."]}, "run_times": {"this_property": ["r²SCAN+SOC single point with band energies, 3 runs (4 atoms, 150 k-points): from 7 s (bands at 72 k-points) to 15 s (bands at 94 k-points) on 4 vCPUs (Intel Xeon 6975P-C), summing to 33 s.", "BoltzTraP2, band interpolation and Boltzmann transport (4 atoms, 10 bands, 212 irreducible k-points): 8 s on 4 vCPUs (AMD EPYC).", "BoltzTraP2, band interpolation and search for valleys (4 atoms, 10 bands, 212 irreducible k-points): 4 s on 4 vCPUs (Intel Xeon).", "Together these used 3.0 vCPU-minutes."]}}